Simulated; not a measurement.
{"formula": "C8H24F6N2Tc", "space_group": "R-3", "property": "band gap", "method": {"name": "HSE06, without phonons or spin–orbit coupling", "program": "dft", "known_error": "In our one test on a magnet of a 4d or 5d metal HSE06's gap was about 2 eV wider than the measured one, and in 44 magnetic insulators of 3d metals it missed by 0.7 eV on average."}, "notes": ["The least direct gap is taken within one spin.", "Excitations within a partly filled d shell can absorb light far below this gap.", "Coordinates of k are in the reciprocal axes of the conventional cell.", "The remaining notes are on the crystal's structure and ground state.", "r²SCAN+rVV10 can choose the wrong magnetic order, or give one to a crystal that really has none."], "caution": "The crystal's structure or ground state is in some doubt; see the notes after the results.", "values": {"band_gap_eV": 4.55, "gap_type": "between opposite spins", "valence_top_at": "zone-boundary point k = (0.5, 0, 0.5)", "conduction_bottom_at": "zone-boundary point k = (0, 0, 1.5)", "least_direct_gap_eV": 5.9, "least_direct_gap_at": "zone-boundary point k = (0, 0.5, 1)"}, "structure": {"cell": {"a": 7.745, "c": 20.148}, "sites": [["N", "6c", 0, 0, 0.244], ["H", "18f", 0.0553, 0.2949, 0.7618], ["H", "18f", 0.0491, 0.8978, 0.6649], ["H", "18f", 0.026, 0.4643, 0.9047], ["H", "18f", 0.0531, 0.8535, 0.1653], ["Tc", "3a", 0, 0, 0], ["C", "6c", 0, 0, 0.3182], ["C", "18f", 0.0541, 0.8512, 0.2193], ["F", "18f", 0.0575, 0.8301, 0.0557]], "relaxed_in": "r²SCAN+rVV10", "starting_structure": "a measured one from the Crystallography Open Database"}, "ground_state": {"method": "r²SCAN+rVV10", "program": "dft", "energy_above_hull_meV_per_atom": 89, "band_gap_eV": 2.93, "magnetic_order": "ferromagnetic", "kind_of_order_is_decided_in_this_method": false}, "notes_on_the_results": {"notes": ["The valence top is in the majority spin, and the conduction bottom in the other.", "The remaining notes are on the crystal's structure and ground state.", "Its volume ends 6% smaller than in the measured structure from which it began. The calculation leaves out thermal and zero-point expansion.", "The magnetic order is undecided, since the lowest states are too close to rank with confidence. The spins lie 7.7 Å or more apart and hardly couple, so they would be paramagnetic at all but the lowest temperatures."]}, "run_times": {"this_property": ["HSE06 single point with band energies (41 atoms, 25 k-points, bands at 3 k-points, spin-polarised): 27 s on 16 vCPUs (AMD EPYC)."]}}